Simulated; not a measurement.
{"formula": "Sc3SiC", "space_group": "Cmcm", "property": "relaxed structure and formation energy", "method": {"name": "r²SCAN", "program": "dft", "known_error": "On alloys and other crystals with few anions or none in our tests, it missed measured formation enthalpies by 0.05 eV per atom and volumes by 1.5% on average. Its competing phases and elements may have used any of our builds. Put on one zero, their energies agreed within 0.13 meV per atom in nine of ten, but about one magnetic run in fifty ended in another state."}, "notes": ["A learned potential took the relaxation's first steps, and DFT finished it. No distortion of lower symmetry was looked for, except any that an order of spins or orbitals brings, so the crystal may be unstable against one.", "The hull is built from a list of measured and predicted phases of these elements, in the same method. Most of those were relaxed by a learned potential and then loosely by DFT, which in a few left the potential's cell as it was.", "In our tests the cohesive energies of 22 transition metals missed by 0.4 eV per atom on average, and a compound carries its elements' errors in proportion.", "The states at the Fermi level are averaged over about 0.1 eV.", "A label such as Sc1 counts that element's sites, in the structure's order.", "The formation energy is relative to hcp Sc (ferromagnetic in r²SCAN, unlike the real metal; the moments lower that metal by about 40 meV per Sc atom), diamond Si and graphite.", "r²SCAN can give a metal moments that are too large, or that the real one lacks, and can choose the wrong order."], "caution": "Some of these results are doubtful; see the notes after them.", "values": {"formation_energy_eV_per_atom": -0.729, "energy_above_hull_meV_per_atom": 51, "cohesive_energy_eV_per_atom": 5.6, "band_gap_eV": 0.0, "states_at_fermi_level_per_eV_per_atom": 0.44, "unenhanced_sommerfeld_coefficient_mJ_per_K2_per_mol_of_atoms": 1.03, "density_g_per_cm3": 3.35, "volume_Å3_per_atom": 17.32, "magnetic_order": "ferromagnetic", "kind_of_order_is_decided_in_this_method": false, "net_moment_μB_per_formula_unit": 1.17, "dimensions_of_bonding": 3, "is_polar": false, "nearest_neighbours_Å": {"Sc–C": 2.28, "Sc–Si": 2.83}, "neighbours": {"Sc1": "2 C at 2.29 Å (150° apart), 3 Si (2 at 2.83 and 1 at 3.52 Å) and 10 Sc (4 at 3.22, 4 at 3.24 and 2 at 3.39 Å)", "Sc2": "2 C at 2.28 Å (96° apart), 3 Si (2 at 2.87 and 1 at 2.96 Å) and 10 Sc at 3.06 to 3.60 Å", "Si": "9 Sc (8 at 2.83 to 2.96 and 1 at 3.52 Å) and 2 Si at 3.39 Å", "C": "6 Sc (4 at 2.28 and 2 at 2.29 Å) [CSc₆ octahedron, angles 84 to 96°]"}, "lowest_mixture_of_other_formulas": [{"formula": "Sc15Si9C", "space_group": "P6_3mc", "share_of_atoms": 0.556, "formation_energy_eV_per_atom": -0.827, "structure_is_by_analogy": true}, {"formula": "Sc4C3", "space_group": "I-43d", "share_of_atoms": 0.311, "formation_energy_eV_per_atom": -0.641, "structure_is_from": "the Materials Project"}, {"formula": "Sc2C", "space_group": "R-3m", "share_of_atoms": 0.133, "formation_energy_eV_per_atom": -0.579, "structure_is_by_analogy": true}], "energy_above_that_mixture_meV_per_atom": 7}, "structure": {"cell": {"a": 3.385, "b": 11.569, "c": 8.847}, "sites": [["Sc", "4c", 0, 0.0508, 0.25], ["Sc", "8f", 0, 0.3725, 0.0464], ["Si", "4c", 0, 0.7469, 0.25], ["C", "4a", 0, 0, 0]], "relaxed_in": "r²SCAN", "before_relaxation": {"source": "a calculated one from the Alexandria database", "space_group": "Cmcm", "cell": {"a": 3.36, "b": 11.621, "c": 8.908}, "sites": [["Sc", "4c", 0, 0.048, 0.25], ["Sc", "8f", 0, 0.3725, 0.0441], ["Si", "4c", 0, 0.7472, 0.25], ["C", "4a", 0, 0, 0]]}}, "notes_on_the_results": {"notes": ["The crystal lies 51 meV per atom above another structure of this formula, one built by analogy with a form of Sc₃SnC, in space group Pm-3m. That structure has a formation energy of −0.780 eV per atom and 17.2 Å³ per atom, and is listed with 5 atoms in its primitive cell. On its own mesh of k-points, that structure's gap is zero in r²SCAN.", "The magnetic order is undecided, since a rougher run with opposed spins, which are slight within the atomic spheres, ended near or below parallel spins and wasn't followed up."]}, "run_times": {"relaxation_and_ground_state": ["The learned potential PET-MAD, first guess at the structure, which DFT may not use (10 atoms): 13 s on 4 vCPUs (AMD EPYC).", "r²SCAN single point, 5 runs (10 atoms): from 5 s (180 k-points, light settings) to 22 s (192 k-points, spin-polarised, light settings) on 4 vCPUs, summing to 65 s.", "r²SCAN single point, 10 runs (spin-polarised): from 13 s (20 atoms, 96 k-points, light settings) to 2.0 min (40 atoms, 48 k-points, light settings) on 16 vCPUs (Intel Xeon), summing to 7.5 min.", "r²SCAN relaxation, 4 runs (spin-polarised): from 16 s (10 atoms, 288 k-points, 5 steps) to 68 s (20 atoms, 144 k-points, 5 steps) on 16 vCPUs, summing to 2.6 min.", "r²SCAN single point with band energies (10 atoms, 600 k-points, bands at 242 k-points, spin-polarised): 34 s on 16 vCPUs (Intel Xeon).", "Together these used 2.9 vCPU-hours."]}}